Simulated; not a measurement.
{"formula": "HfZrO4", "space_group": "P2_1", "property": "a dopant's or impurity's charge states, levels and formation energy", "of": {"defect": "P on Hf's site"}, "series": ["Guests on Hf's site in HfZrO4 (P2_1)", "P on Hf's site in different crystals"], "results": {"r²SCAN": {"method": {"name": "r²SCAN supercell at one k-point, searched from several starting structures in PBEsol, with more supplied afterwards, corrected for its size, and set against HSE06's band edges, with the energies of the states that are stable or nearly so from a larger supercell of 192 atoms", "program": "VASP 6.6.1 for the supercells and the alignment of the band edges, and our DFT code for the host's permittivities, gap in HSE06 and competing phases, with our own scripts for the search, the relaxations and the size correction", "known_error": "As it's run here, 16 levels of single donors were 0.12 eV from measured ones on average, or 39% of their mean depth. It gave no value for 4 more, which may be the harder ones. The tests of the method as it's run here weren't blind: the calculation, and our rules for which values count, were refined after results on those cases had been seen, though nothing was fitted to them. With earlier builds and no larger supercell, a blind test missed our pass mark on 20 donors, whose depths were 0.15 eV from measured ones on average (75% of the mean depth). Formation energies were checked only for 8 interstitial 3d metals in Si, and were 0.43 eV (16%) from measured ones on average, and mostly too low.", "formation_energies": "They are VASP's, all lowered by 0.21 eV, which is our DFT code's difference from it on single points at a charge of +1, each with its own elements. That is because VASP's PAW files here are lighter."}, "values": {"host_band_gap_in_HSE06_eV": 5.71, "stable_charges": [1, -1, -3, -5], "further_charges_may_be_stable": true, "transition_levels": [{"charges": "+1/-1", "above_valence_band_eV": 3.28, "below_conduction_band_eV": 2.43}, {"charges": "-1/-3", "above_valence_band_eV": 4.72, "below_conduction_band_eV": 0.99}, {"charges": "-3/-5", "above_valence_band_eV": 5.02, "below_conduction_band_eV": 0.69}], "formation_energy_with_fermi_level_at_valence_band_top_eV": {"+1": -0.29, "0": 3.29, "-1": 6.26, "-2": 11.42, "-3": 15.7, "-4": 21.2, "-5": 25.74}, "formation_energy_with_fermi_level_in_mid_gap_eV": 2.56, "growth_for_these_energies": {"favours_the_defect": "most", "chemical_potentials_from_elements_at_0_K_eV": {"P": 0.0, "Hf": -4.33}, "in_equilibrium_with": ["the phases into which the crystal would decompose, in its place", "elemental P", "solid Hf₂O(PO₄)₂ from the Materials Project", "solid HfO₂ from the Materials Project"]}}, "bader_charges": {"method": "Bader's partition of r²SCAN's density in our DFT code, on VASP's structures and spins, in units of e. They are usually much smaller than formal charges.", "by_the_cell's_charge": {"+1": {"guest": 3.82, "atom_that_it_replaces": 2.74, "nearest_neighbours": [{"element": "O", "count": 4, "mean_charge": -1.53, "in_the_perfect_crystal": -1.36}]}, "−1": {"guest": 2.31, "atom_that_it_replaces": 2.74, "nearest_neighbours": [{"element": "O", "count": 3, "mean_charge": -1.49, "in_the_perfect_crystal": -1.35}]}, "−3": {"guest": 1.14, "atom_that_it_replaces": 2.74, "nearest_neighbours": [{"element": "O", "count": 2, "mean_charge": -1.48, "in_the_perfect_crystal": -1.35}]}, "−5": {"guest": 0.03, "atom_that_it_replaces": 2.74, "nearest_neighbours": [{"element": "O", "count": 1, "mean_charge": -1.45, "in_the_perfect_crystal": -1.36}]}}}, "second_code": {"method": "Our DFT code repeated the stable states in r²SCAN as single points on VASP's structures and spins, with its own PAW files and its own energies of the elements. It then searched each for a lower electronic state, with the spin free and the atoms held. The structures, the band edges, any change in a larger supercell and any hydrogen-like estimate are taken from the first calculation, so those aren't checked.", "levels_above_valence_band": {"(+1/−1)": {"VASP_eV": 3.28, "dft_eV": 3.29, "difference_as_percent_of_the_gap": 0.2}, "(−1/−3)": {"VASP_eV": 4.72, "dft_eV": 4.71, "difference_as_percent_of_the_gap": -0.2}, "(−3/−5)": {"VASP_eV": 5.02, "dft_eV": 5.03, "difference_as_percent_of_the_gap": 0.3}}, "formation_energy_from_the_elements_in_mid_gap": {"VASP_eV": 7.11, "dft_eV": 6.89, "difference_as_percent": -3.0}, "search_by_charge": {"+1": "It found no state more than 0.05 eV lower.", "−1": "It found no state more than 0.05 eV lower.", "−3": "It found no state more than 0.05 eV lower.", "−5": "It found no state more than 0.05 eV lower."}}, "g0w0": {"method": "Our DFT code ran G₀W₀ from r²SCAN, without spin–orbit coupling, on the host's own cell, with a k-mesh of 3×3×3, and on the defect's closed shells, with the supercell's 96 sites and one k-point. A closed shell's quasiparticle gives the level with the atoms held, and our own code corrects that for the cell's size, taking its charge as a point. VASP's energy of the relaxation that follows is added where an electron leaves, and subtracted where one arrives. A level that takes several electrons at once is the mean of its steps. These levels weren't converged in the cell's size or checked against measurements, and a d or f level can depend strongly on the functional from which G₀W₀ starts.", "host's_gap_eV": 6.01, "levels": {"(+1/−1)": {"r²SCAN's_level_as_percent_of_HSE06's_gap": 57, "no_value_in_G₀W₀": "Some of the charge went to a band."}}}}, "HSE06": {"method": {"name": "HSE06 supercell at one k-point, with the atoms relaxed from where r²SCAN left them after a search in PBEsol, and from the structures that were supplied afterwards, and corrected for its size, with r²SCAN's changes of energy in a larger supercell of 192 atoms", "program": "Our DFT code, after the semilocal runs in VASP 6.6.1, with our own scripts for the search, the relaxations and the size correction", "known_error": "As it's run here, 19 levels of single donors were 0.10 eV from measured ones on average, or 32% of their mean depth. It gave no value for 1 more, which may be the harder ones. The tests of the method as it's run here weren't blind: the calculation, and our rules for which values count, were refined after results on those cases had been seen, though nothing was fitted to them. With an earlier build of VASP, no larger supercell and the atoms held, a blind test missed our pass mark on 20 donors, whose depths were 0.13 eV from measured ones on average (59% of the mean depth)."}, "values": {"host_band_gap_eV": 5.74, "stable_charges": [1, -1, -3, -5], "further_charges_may_be_stable": true, "transition_levels": [{"charges": "+1/-1", "above_valence_band_eV": 3.37, "below_conduction_band_eV": 2.37}, {"charges": "-1/-3", "above_valence_band_eV": 4.84, "below_conduction_band_eV": 0.9}, {"charges": "-3/-5", "above_valence_band_eV": 5.13, "below_conduction_band_eV": 0.6}]}}, "DD-RSH-CAM": {"method": {"name": "DD-RSH-CAM supercell at one k-point, with the atoms relaxed from where r²SCAN left them after a search in PBEsol, and from the structures that were supplied afterwards, and corrected for its size, with r²SCAN's changes of energy in a larger supercell of 192 atoms", "program": "Our DFT code, after the semilocal runs in VASP 6.6.1, with our own scripts for the search, the relaxations and the size correction", "known_error": "As it's run here, 20 levels of single donors were 0.15 eV from measured ones on average, or 50% of their mean depth, and mostly too deep. The tests of the method as it's run here weren't blind: the calculation, and our rules for which values count, were refined after results on those cases had been seen, though nothing was fitted to them. With an earlier build of VASP, no larger supercell and the atoms held, a blind test missed our pass mark on 17 donors, whose depths were 0.19 eV from measured ones on average (79% of the mean depth)."}, "values": {"host_band_gap_eV": 6.72, "stable_charges": [1, -1, -3, -5], "further_charges_may_be_stable": true, "transition_levels": [{"charges": "+1/-1", "above_valence_band_eV": 4.1, "below_conduction_band_eV": 2.62}, {"charges": "-1/-3", "above_valence_band_eV": 5.54, "below_conduction_band_eV": 1.18}, {"charges": "-3/-5", "above_valence_band_eV": 5.83, "below_conduction_band_eV": 0.89}]}}}, "formation_energy_from_the_elements_in_mid_gap": {"about": "The guest comes from its element at 0 K, and any atom that it replaces returns to its own, so no compound limits their chemical potentials. The Fermi level is in the middle of HSE06's gap, and each method has its own lowest charge there. The elements have r²SCAN's structures and magnetic orders in each method, but for weak moments and moves worth under 0.05 eV, and any change that r²SCAN found in a larger supercell is added in each. Unless it's noted otherwise, the r²SCAN and rev-vdW-DF2 values are VASP's, shifted by our DFT code's difference from it on single points in r²SCAN. The HSE06 value comes from the same code and supercells as its levels, with no dispersion forces. The rev-vdW-DF2 value comes from single points in VASP on r²SCAN's structures and spins, at each charge within 0.5 eV of the lowest in r²SCAN. HSE06's and rev-vdW-DF2's formation energies haven't been checked against measurements. HSE06's value rests on elemental Hf, and a hybrid is poorly suited to a metal with partly filled d bands. The shift of VASP's values is 0.21 eV downwards.", "r²SCAN": {"program": "VASP, shifted towards our DFT code", "charge": 1, "energy_eV": 6.89}, "HSE06": {"program": "our DFT code", "charge": 1, "energy_eV": 6.54, "by_charge_with_fermi_level_at_valence_band_top_eV": {"+1": 3.67, "−1": 10.4, "−3": 20.08, "−5": 30.34}}, "rev-vdW-DF2": {"program": "VASP, shifted towards our DFT code", "charge": 1, "energy_eV": 6.88}, "agreement": {"on_the_sign": "they agree", "spread_eV": 0.35, "spread_as_percent_of_the_mean_size": 5}}, "explaining_quantities": {"about": "These are for the first supercell, and the charges that came out stable, except those whose energy is only an estimate. Each functional relaxes from the last one's structure, and stops once it's predicted to gain under 8 meV more (16 in r²SCAN, after its first step), so distances may be a few hundredths of an Å off its own minimum, or still the last one's. One k-point can split bonds that should be equal, by as much as 6% for a soft centre in a narrow gap, and so a splitting of that size doesn't show a real distortion. A guest's move off its site may be false too. Orbitals are Kohn–Sham ones at the supercell's one k-point, which misses the band edges, and count from that functional's own valence-band top with no correction for the cell's charge, so they aren't transition levels. The nearest atoms needn't all be bonded.", "host_band_edges_on_r²SCAN's_structure_with_the_mean_potentials_aligned": {"r²SCAN": {"valence_band_top_eV": 0.0, "conduction_band_bottom_eV": 4.57}, "HSE06": {"valence_band_top_eV": -0.73, "conduction_band_bottom_eV": 4.98}}, "host_static_permittivity_in_r²SCAN_principal_values": [20.5, 24.6, 25.8], "r²SCAN": {"moments_and_shares": "within VASP's atomic spheres", "nearest_atoms_of_the_replaced_atom_Å": {"O": [2.03, 2.11, 2.13, 2.13, 2.14, 2.23, 2.25]}, "by_charge": {"+1": {"nearest_atoms_Å": {"O": [1.55, 1.57, 1.58, 1.59, 2.67, 2.9, 3.09]}, "guest_off_its_site_Å": 0.7, "largest_move_of_a_host_atom_Å": 0.75, "the_cell's_moment_μB": 0, "highest_filled_orbital": {"eV": 0.01, "percent_on_the_guest": 0}, "lowest_empty_orbital": {"eV": 4.53, "percent_on_the_guest": 1}}, "-1": {"nearest_atoms_Å": {"O": [1.65, 1.69, 1.7, 2.64, 2.68, 2.81, 2.94]}, "guest_off_its_site_Å": 0.59, "largest_move_of_a_host_atom_Å": 0.34, "the_cell's_moment_μB": 0, "highest_filled_orbital": {"eV": 1.63, "percent_on_the_guest": 39}, "lowest_empty_orbital": {"eV": 4.62, "percent_on_the_guest": 0}}, "-3": {"nearest_atoms_Å": {"O": [1.64, 1.69, 2.79, 2.9, 2.96, 3.0], "Zr": [2.84]}, "guest_off_its_site_Å": 0.99, "largest_move_of_a_host_atom_Å": 1.11, "the_cell's_moment_μB": 0, "highest_filled_orbital": {"eV": 2.83, "percent_on_the_guest": 38}, "lowest_empty_orbital": {"eV": 4.61, "percent_on_the_guest": 0}}, "-5": {"no_atom_moved_in_this_functional": true, "nearest_atoms_Å": {"O": [1.69, 2.49, 2.71, 2.71, 2.92], "Zr": [2.48], "Hf": [2.76]}, "guest_off_its_site_Å": 1.23, "largest_move_of_a_host_atom_Å": 0.99, "the_cell's_moment_μB": 0, "highest_filled_orbital": {"eV": 2.85, "percent_on_the_guest": 32}, "lowest_empty_orbital": {"eV": 4.6, "percent_on_the_guest": 1}}}}, "HSE06": {"moments_and_shares": "Hirshfeld's and Voronoi's, in our DFT code", "nearest_atoms_of_the_replaced_atom_Å": {"O": [2.04, 2.12, 2.14, 2.14, 2.14, 2.23, 2.26]}, "by_charge": {"+1": {"nearest_atoms_Å": {"O": [1.54, 1.56, 1.57, 1.58, 2.67, 2.9, 3.09]}, "guest_off_its_site_Å": 0.7, "largest_move_of_a_host_atom_Å": 0.79, "the_cell's_moment_μB": 0, "highest_filled_orbital": {"eV": 0.03, "percent_on_the_guest": 0}, "lowest_empty_orbital": {"eV": 5.76, "percent_on_the_guest": 1}}, "-1": {"nearest_atoms_Å": {"O": [1.63, 1.67, 1.68, 2.65, 2.71, 2.81, 2.96]}, "guest_off_its_site_Å": 0.6, "largest_move_of_a_host_atom_Å": 0.34, "the_cell's_moment_μB": 0, "highest_filled_orbital": {"eV": 1.9, "percent_on_the_guest": 44}, "lowest_empty_orbital": {"eV": 5.82, "percent_on_the_guest": 0}}, "-3": {"nearest_atoms_Å": {"O": [1.65, 1.7, 2.78, 2.91, 2.99, 2.99], "Zr": [2.83]}, "guest_off_its_site_Å": 1.0, "largest_move_of_a_host_atom_Å": 1.09, "the_cell's_moment_μB": 0, "highest_filled_orbital": {"eV": 3.21, "percent_on_the_guest": 46}, "lowest_empty_orbital": {"eV": 5.79, "percent_on_the_guest": 2}}, "-5": {"nearest_atoms_Å": {"O": [1.69, 2.49, 2.72, 2.73, 2.89], "Zr": [2.47], "Hf": [2.74]}, "guest_off_its_site_Å": 1.23, "largest_move_of_a_host_atom_Å": 0.99, "the_cell's_moment_μB": 0, "highest_filled_orbital": {"eV": 3.26, "percent_on_the_guest": 43}, "lowest_empty_orbital": {"eV": 5.73, "percent_on_the_guest": 4}}}}, "DD-RSH-CAM": {"moments_and_shares": "Hirshfeld's and Voronoi's, in our DFT code", "nearest_atoms_of_the_replaced_atom_Å": {"O": [2.04, 2.11, 2.12, 2.12, 2.15, 2.24, 2.3]}, "by_charge": {"+1": {"nearest_atoms_Å": {"O": [1.53, 1.54, 1.56, 1.57, 2.71, 2.89, 3.09]}, "guest_off_its_site_Å": 0.69, "largest_move_of_a_host_atom_Å": 0.85, "the_cell's_moment_μB": 0, "highest_filled_orbital": {"eV": 0.04, "percent_on_the_guest": 0}, "lowest_empty_orbital": {"eV": 6.76, "percent_on_the_guest": 1}}, "-1": {"nearest_atoms_Å": {"O": [1.62, 1.65, 1.67, 2.69, 2.78, 2.82, 3.01]}, "guest_off_its_site_Å": 0.62, "largest_move_of_a_host_atom_Å": 0.38, "the_cell's_moment_μB": 0, "highest_filled_orbital": {"eV": 2.2, "percent_on_the_guest": 48}, "lowest_empty_orbital": {"eV": 6.81, "percent_on_the_guest": 0}}, "-3": {"nearest_atoms_Å": {"O": [1.63, 1.68, 2.8, 2.96, 2.99, 3.04], "Zr": [2.81]}, "guest_off_its_site_Å": 1.0, "largest_move_of_a_host_atom_Å": 1.11, "the_cell's_moment_μB": 0, "highest_filled_orbital": {"eV": 3.54, "percent_on_the_guest": 47}, "lowest_empty_orbital": {"eV": 6.78, "percent_on_the_guest": 3}}, "-5": {"nearest_atoms_Å": {"O": [1.68, 2.49, 2.73, 2.76, 2.88], "Zr": [2.46], "Hf": [2.76]}, "guest_off_its_site_Å": 1.21, "largest_move_of_a_host_atom_Å": 1.0, "the_cell's_moment_μB": 0, "highest_filled_orbital": {"eV": 3.57, "percent_on_the_guest": 44}, "lowest_empty_orbital": {"eV": 6.69, "percent_on_the_guest": 5}}}}}, "structure": {"host": {"relaxed_in": "r²SCAN", "relaxed_by": "our DFT code", "cell": {"a": 5.051, "b": 5.078, "c": 5.266, "beta": 90.03}, "sites": [["Hf", "2a", 0.2324, 0, 0.032], ["Zr", "2a", 0.234, 0.501, 0.4687], ["O", "2a", 0.0368, 0.2497, 0.7328], ["O", "2a", 0.0386, 0.7501, 0.7708], ["O", "2a", 0.428, 0.1385, 0.3663], ["O", "2a", 0.4337, 0.6431, 0.1328]], "starting_structure": "an ordered model of a disordered alloy, made by putting other elements into a structure from the Materials Project or the Crystallography Open Database and relaxing it with the learned potential PET-OMat"}, "defect_in_r²SCAN": {"supercell_vectors_Å": [[-0.005, 0.0, 10.532], [10.099, 0.0, 5.265], [-0.002, 10.155, 5.266]], "the_16_nearest_atoms_from_the_guest_by_charge_Å": {"+1": [["O", 0.97, 0.84, -0.86], ["O", -1.23, -0.45, -0.87], ["O", 0.56, -1.41, 0.45], ["O", 0.13, 0.76, 1.39], ["O", -2.02, -1.02, 1.42], ["O", 1.24, -1.51, -2.14], ["O", -2.21, 1.8, 1.18], ["O", -1.76, 1.85, -1.78], ["Hf", 2.3, -2.23, -0.41], ["Zr", -0.6, -2.17, 2.37], ["Zr", 2.16, 0.35, 2.61], ["Zr", 2.13, 0.35, -2.75], ["O", 3.17, -0.91, 1.2], ["Hf", -2.85, -2.05, -0.24], ["O", 3.0, 1.63, 1.0], ["O", 1.16, -1.44, 3.12]], "-1": [["O", 1.24, 0.62, -0.89], ["O", 0.44, 0.68, 1.49], ["O", 0.56, -1.56, 0.35], ["O", -1.99, -1.32, 1.11], ["O", -1.6, -1.31, -1.7], ["O", -2.15, 1.46, 1.06], ["O", -1.72, 1.44, -1.9], ["O", 1.19, -1.83, -2.28], ["Zr", -0.6, -2.47, 2.12], ["Zr", 2.2, 0.02, 2.49], ["O", 0.47, 3.3, 0.35], ["Zr", -0.63, 2.59, 2.09], ["Hf", 2.21, -2.52, -0.55], ["Hf", 2.18, 2.61, -0.48], ["O", 3.13, 1.31, 0.88], ["O", 3.16, -1.24, 1.06]], "-3": [["O", 0.8, 0.93, -1.09], ["O", 0.07, 0.93, 1.42], ["O", -0.18, -2.78, 0.14], ["Zr", 1.75, 0.0, 2.23], ["O", -2.39, -1.29, 1.02], ["O", -2.0, -1.22, -1.81], ["O", 0.76, -1.74, -2.32], ["Hf", 1.68, -2.49, -0.57], ["O", -2.5, 1.51, 0.93], ["O", 2.77, 1.32, 0.69], ["O", -2.07, 1.51, -2.01], ["O", 2.86, -1.29, 0.96], ["Hf", 1.82, 2.69, -0.61], ["Zr", -1.03, -2.53, 1.98], ["O", 0.74, -1.82, 2.77], ["Zr", 1.79, 0.1, -2.93]], "-5": [["O", 0.48, 1.53, -0.53], ["Zr", 1.47, 0.19, -1.99], ["O", -0.27, -2.35, 0.78], ["O", -2.24, -1.01, -1.14], ["O", -0.03, 1.32, 2.37], ["Hf", 1.62, -2.23, 0.09], ["O", 0.91, -2.05, -1.87], ["O", -2.25, 1.77, -1.28], ["O", -2.54, -0.98, 1.69], ["O", -0.1, 1.06, -3.08], ["O", 2.66, -0.89, 1.67], ["O", 3.09, -0.92, -0.96], ["Zr", 1.56, 0.41, 2.98], ["O", 2.6, 1.68, 1.41], ["Zr", -1.08, -2.13, -2.49], ["Hf", 1.66, 3.04, 0.12]]}}}, "notes": {"on all the methods": ["Charges from +1 to −5 were calculated, in a supercell of 96 atoms whose images lie 10.5 Å apart. There, at one mean-value k-point, away from Γ, VASP relaxed 61 defect structures with PBEsol, and then, with r²SCAN, the best at each charge that the defect held. A relaxation stops, often at its first step in the second functional, once it is predicted to gain under 4 meV more in the first or 8 meV in the second (16 after its first step), and that gain is counted. One that runs out of steps may have up to 50 meV left. The size correction (after Kumagai and Oba) uses a static permittivity of 20 to 26 by axis. Of the structures in PBEsol, 36 began from random distortions, at charges of +1, 0 and −1. Where PBEsol left other forms near the best there, the lowest few were relaxed in r²SCAN too. Last, two in PBEsol began from the best structure of a nearby charge. That stage, with its finds carried to nearby charges, lowered the first supercell's own state by 0.73 eV at +1. After all that, four more structures were supplied, since other runs of ours suggested a lower state or a further stable charge. At −4 there was one that we had relaxed from the same defect's structure in a like crystal. At −2, −3 and −5 there were three that we had relaxed from the structure that was supplied at the next charge. Each was relaxed in r²SCAN in the first supercell and, if it was sound there, in the larger one, which decides. At −2, −3, −4 and −5 it gave the only state that the defect holds by itself in r²SCAN. This study's search in PBEsol hadn't reached −2, −3, −4 and −5.", "Only the nearest neighbours are listed, so longer bonds may be left out.", "Every value leaves out spin–orbit coupling, which in r²SCAN narrows the host's gap by 0.03 eV (1%).", "The host was relaxed with its symmetry kept. On a coarser k-mesh that both codes took, VASP's gap with the supercell's PAW files differs from our DFT code's in HSE06 by −0.027 eV (−0.5%), and in DD-RSH-CAM by −0.045 eV (−0.7%). The conduction-band bottom is set by our DFT code's gap, so depths below it from VASP's cells would change by as much against VASP's own.", "DD-RSH-CAM's share of exact exchange comes from the electronic permittivity in r²SCAN, and wasn't made self-consistent. Fitted to the screening in the random-phase approximation on r²SCAN's bands, its inverse range is 1.51 Å⁻¹.", "The search can still miss a lower structure. In 91 settled defects of a random sample, twelve further random starting structures at each charge that they held lowered the least energy at some Fermi level by over 0.1 eV in 11, in r²SCAN's first supercell. The median of those falls was 0.4 eV (17% of the gap), and the largest 1.9 eV. Counting unstable charges too, 27 of 424 states fell by over 0.1 eV. This record's values include no such further random structures.", "To scale any error here, 0.1 eV is 1.8% of this crystal's gap in HSE06. The tests and other runs of ours that the methods' notes cite mostly used earlier builds of the programs."], "on r²SCAN": ["Aligned by the mean electrostatic potential, HSE06's valence-band top lies 0.73 eV below r²SCAN's, and its conduction-band bottom 0.41 eV above r²SCAN's, whose gap is 4.57 eV with the supercell's settings. Unless it is said below, a deep level stays put while those edges move, so its depth changes by that edge's shift.", "With r²SCAN, VASP also relaxed the states that are stable or nearly so in a larger supercell, of 192 atoms whose images lie 14.3 Å apart, and corrected them likewise. That changed their energies by +0.09 eV at +1, 0.00 eV at 0, −0.02 eV at −1, −0.01 eV at −2, +0.01 eV at −3, −0.23 eV at −4 and −0.29 eV at −5. The results include those changes, while the structures and the relaxation that follows a capture are the first cell's. Any other charge takes the change of the nearest one that was repeated. Counting from the valence-band top, the first cell alone gave (+1/−1) at 3.33 eV; (−1/−3) at 4.70 eV; (−3/−5) at 5.17 eV. A still larger cell might move (−3/−5) by up to as much again, either way.", "The level (+1/−1) takes more than one electron at once (negative U), and there the charge 0 lies 0.31 eV higher. The level (−1/−3) takes more than one electron at once (negative U), and there the charge −2 lies 0.44 eV higher. The level (−3/−5) takes more than one electron at once (negative U), and there the charge −4 lies 0.49 eV higher.", "At a charge of +1, it has 4 O at 1.55 to 1.59 Å, where Hf had 7 O at 2.03 to 2.25 Å (of which 3 O are now 2.67 to 3.11 Å away), and lies 0.7 Å off the site, and one O atom has moved 0.7 Å towards the defect's site. At a charge of −1, it has 3 O at 1.65 to 1.70 Å, where Hf had 7 O at 2.03 to 2.25 Å (of which 4 O are now 2.64 to 2.94 Å away), and lies 0.6 Å off the site. At a charge of −3, it has 2 O at 1.64 to 1.69 Å, where Hf had 7 O at 2.03 to 2.25 Å (of which 5 O are now 2.79 to 3.26 Å away), and lies 1.0 Å off the site, and one O atom has moved 1.1 Å away from the defect's site. At a charge of −5, it has 1 O at 1.69 Å, where Hf had 7 O at 2.03 to 2.25 Å (of which 6 O are now 2.49 to 3.59 Å away), and lies 1.2 Å off the site, and one O atom has moved 1.0 Å away from the defect's site.", "These energies put the crystal 19 meV per atom above its competing phases of other formulas, which is within the functional's error, so it is taken as level with them, which narrows the chemical potentials' range or fixes them.", "Of that relaxation, 0.31 eV is the correction for the cell's size, mostly for the ions' polarisation beyond it. The motion and its forces are only those within the cell. By the forces that set off that motion, the phonons' mean energy is 72 meV, and so the Huang–Rhys factor is 17. That makes the band 0.70 eV wide at half its height in the cold, and 0.75 eV at 300 K. The two states' parabolas cross 0.60 eV up, which is the classical barrier to capture without light. Any error in HSE06's gap passes into these energies. That isn't among the levels above, since the state at a charge of 0 misses being stable by 0.31 eV where it comes nearest. In that state, with one unpaired electron and 47% of the atoms' spin on one P, it has 3 O at 1.56 to 1.59 Å, where Hf had 7 O at 2.03 to 2.25 Å (of which 4 O are now 2.49 to 3.04 Å away), and lies 0.7 Å off the site. Stiff modes rule the phonons' mean energy, so the Huang–Rhys factor is a lower bound. The hole is taken from its band's edge, though by this method it first traps itself in this crystal, by 0.58 eV, which would lower the zero-phonon line by as much. In our tests of an earlier version of this method in GaN, emission peaks were 0.15 to 0.9 eV too low, or 4 to 26% of its gap.", "At a charge of −5 the correction for the cell's size is 1.8 eV. It takes the charge as a point, and hasn't been tested here at so high a charge, so what rests on that state is less sure than usual. The study stops at a charge of −5, though the defect may have room for more electrons. So a level may be missing, and the formation energy too high where the Fermi level is high.", "O₂ is taken as no richer than at 1000 K and 1 bar, and all else is at 0 K. With the Fermi level less than 0.29 eV above the valence-band top, or less than 0.56 eV below the conduction-band bottom, its energy is below zero, so it would form until it had pushed the Fermi level back.", "The size correction reaches 1.8 eV in the first supercell, so the energy at a charge of −5 is less sure. HSE06 often makes so wide a gap too narrow, by a few tenths of an eV or, in the widest, by over 2 eV, so levels may lie further from one edge or both than is given, and one just inside the true gap may be missed. The edges' error also passes into the formation energies of charged states, and of those with a shallow or localised carrier.", "The chemical potentials rest on energies at 0 K in r²SCAN, by our DFT code, of the elements, the host and any competing phases, each relaxed within its symmetry and searched for lower magnetic states in small cells. Those phases were picked from lists of known and predicted crystals by earlier calculations and learned potentials' estimates, so one may have been missed. Unmeasured cells that seem to be only the host with a little of the guest weren't counted."], "on HSE06": ["Our DFT code then relaxed the perfect cell and seven of the defect's structures in HSE06, on the same lattice. The perfect cell's atoms moved by up to 0.02 Å, which gained 0.13 eV, and the defect's structures were given the same moves beforehand. The valence-band top and the gap of 5.74 eV are HSE06's by our DFT code for the crystal's own cell, whose atoms were relaxed likewise, but on a k-mesh and with its symmetry kept. That widened the gap by 0.03 eV.", "At each structure's end our DFT code searched for a lower electronic state, with the net spin free. The atoms were held in that search, so it can miss a state that is lower only once they have moved. For the states that count it found none more than 0.03 eV lower.", "Last, this hybrid relaxed the defect straight from each supplied structure. At −2, −3, −4 and −5 that gave the state that counts, whose gain on relaxing is from there.", "With r²SCAN, VASP also relaxed the states that are stable or nearly so in a larger supercell, of 192 atoms whose images lie 14.3 Å apart, and corrected them likewise. That changed their energies by +0.09 eV at +1, 0.00 eV at 0, −0.02 eV at −1, −0.01 eV at −2, +0.01 eV at −3, −0.23 eV at −4 and −0.29 eV at −5. HSE06 wasn't run in that cell, and its energies at those charges are given the same changes. A still larger cell might move a level by up to as much again, either way. Any other charge takes the change of the nearest one that was repeated.", "As the Fermi level rises through the gap, the defect's charge goes from +1 to −1, then −3, then −5. (+1/−1) lies 3.37 eV above the valence-band top and 2.37 eV below the conduction-band bottom. It takes more than one electron at once (negative U), and there the charge 0 lies 0.48 eV higher. (−1/−3) lies 4.84 eV above the valence-band top and 0.90 eV below the conduction-band bottom. It takes more than one electron at once (negative U), and there the charge −2 lies 0.52 eV higher. (−3/−5) lies 5.13 eV above the valence-band top and 0.60 eV below the conduction-band bottom. It takes more than one electron at once (negative U), and there the charge −4 lies 0.58 eV higher.", "Counting from the valence-band top, the study from r²SCAN's energies, in HSE06's gap of 5.71 eV on r²SCAN's structure, has (+1/−1) at 3.28 eV; (−1/−3) at 4.72 eV; (−3/−5) at 5.02 eV.", "At a charge of +1, it has 4 O at 1.54 to 1.58 Å, where Hf had 7 O at 2.04 to 2.26 Å (of which 3 O are now 2.67 to 3.14 Å away), and lies 0.7 Å off the site, and one O atom has moved 0.8 Å towards the defect's site. At a charge of −1, it has 3 O at 1.63 to 1.68 Å, where Hf had 7 O at 2.04 to 2.26 Å (of which 4 O are now 2.65 to 2.96 Å away), and lies 0.6 Å off the site. At a charge of −3, it has 2 O at 1.65 to 1.70 Å, where Hf had 7 O at 2.04 to 2.26 Å (of which 5 O are now 2.78 to 3.28 Å away), and lies 1.0 Å off the site, and one O atom has moved 1.1 Å away from the defect's site. At a charge of −5, it has 1 O at 1.69 Å, where Hf had 7 O at 2.04 to 2.26 Å (of which 6 O are now 2.49 to 3.58 Å away), and lies 1.2 Å off the site, and one O atom has moved 1.0 Å away from the defect's site.", "The defect's own relaxation in HSE06 gained 0.05 eV at +1, 0.02 eV at 0, 0.03 eV at −1, 0.02 eV at −2, 0.02 eV at −3, 0.02 eV at −4 and 0.03 eV at −5.", "The following capture's numbers are only for information, and aren't settled, since one of its two states isn't counted as stable. At a charge of −1 the defect can capture a hole from the valence-band top, which frees 2.89 eV. The atoms then move, by 2.3 amu^½ Å in mass-weighted distance, and give 1.29 eV to phonons, so the emission peaks at 1.59 eV. Of that relaxation, 0.32 eV is the correction for the cell's size, mostly for the ions' polarisation beyond it. The motion and its forces are only those within the cell. By the forces that set off that motion, the phonons' mean energy is 75 meV, and so the Huang–Rhys factor is 17. That makes the band 0.73 eV wide at half its height in the cold, and 0.77 eV at 300 K. The two states' parabolas cross 0.49 eV up, which is the classical barrier to capture without light. Any error in HSE06's gap passes into these energies. This capture is at the level (0/−1), 2.89 eV above the valence-band top and 2.85 eV below the conduction-band bottom. That isn't among the levels above, since the state at a charge of 0 misses being stable by 0.48 eV where it comes nearest. In that state, with one unpaired electron and 52% of the atoms' spin on one P, it has 3 O at 1.56 to 1.59 Å, where Hf had 7 O at 2.04 to 2.26 Å (of which 4 O are now 2.51 to 3.05 Å away), and lies 0.7 Å off the site.", "At a charge of −5 the correction for the cell's size is 2.2 eV. It takes the charge as a point, and hasn't been tested here at so high a charge, so what rests on that state is less sure than usual. The study stops at a charge of −5, though the defect may have room for more electrons. So a level may be missing where the Fermi level is high.", "HSE06 often makes so wide a gap too narrow, by a few tenths of an eV or, in the widest, by over 2 eV, so levels may lie further from one edge or both than is given, and one just inside the true gap may be missed."], "on DD-RSH-CAM": ["Our DFT code then relaxed the perfect cell and seven of the defect's structures in DD-RSH-CAM, on the same lattice. The perfect cell's atoms moved by up to 0.06 Å, which gained 0.25 eV, and the defect's structures were given the same moves beforehand. The valence-band top and the gap of 6.72 eV are DD-RSH-CAM's by our DFT code for the crystal's own cell, whose atoms were relaxed likewise, but on a k-mesh and with its symmetry kept. That widened the gap by 0.06 eV. DD-RSH-CAM's share of exact exchange falls from 100% at short range to 20% at long range, which is the inverse of the crystal's electronic permittivity, and is half way between at 0.3 Å. Where a band edge is made of d levels whose shell isn't full, DD-RSH-CAM's gap can be far too wide: by 1 to 3 eV in the monoxides from MnO to NiO (Liu et al., 2020, J. Phys.: Condens. Matter 32, 015502). In our tests it is 0.7 eV too wide in TiO₂, whose shell is empty, and in LiCoO₂, whose cobalt has no moment, it is 6.5 eV where HSE06 gives 4.2.", "At each structure's end our DFT code searched for a lower electronic state, with the net spin free. The atoms were held in that search, so it can miss a state that is lower only once they have moved. For the states that count it found none more than 0.03 eV lower.", "Last, this hybrid relaxed the defect straight from each supplied structure. At −2, −3, −4 and −5 that gave the state that counts, whose gain on relaxing is from there.", "With r²SCAN, VASP also relaxed the states that are stable or nearly so in a larger supercell, of 192 atoms whose images lie 14.3 Å apart, and corrected them likewise. That changed their energies by +0.09 eV at +1, 0.00 eV at 0, −0.02 eV at −1, −0.01 eV at −2, +0.01 eV at −3, −0.23 eV at −4 and −0.29 eV at −5. DD-RSH-CAM wasn't run in that cell, and its energies at those charges are given the same changes. A still larger cell might move a level by up to as much again, either way. Any other charge takes the change of the nearest one that was repeated.", "As the Fermi level rises through the gap, the defect's charge goes from +1 to −1, then −3, then −5. (+1/−1) lies 4.10 eV above the valence-band top and 2.62 eV below the conduction-band bottom. It takes more than one electron at once (negative U), and there the charge 0 lies 0.53 eV higher. (−1/−3) lies 5.54 eV above the valence-band top and 1.18 eV below the conduction-band bottom. It takes more than one electron at once (negative U), and there the charge −2 lies 0.59 eV higher. (−3/−5) lies 5.83 eV above the valence-band top and 0.89 eV below the conduction-band bottom. It takes more than one electron at once (negative U), and there the charge −4 lies 0.60 eV higher.", "Counting from the valence-band top, the study from r²SCAN's energies, in HSE06's gap of 5.7 eV, has (+1/−1) at 3.28 eV; (−1/−3) at 4.72 eV; (−3/−5) at 5.02 eV. That puts (+1/−1) 2.43 eV, (−1/−3) 0.99 eV and (−3/−5) 0.69 eV below HSE06's conduction-band bottom.", "At a charge of +1, it has 4 O at 1.53 to 1.57 Å, where Hf had 7 O at 2.04 to 2.30 Å (of which 3 O are now 2.71 to 3.17 Å away), and lies 0.7 Å off the site, and one O atom has moved 0.8 Å towards the defect's site. At a charge of −1, it has 3 O at 1.62 to 1.67 Å, where Hf had 7 O at 2.04 to 2.30 Å (of which 4 O are now 2.69 to 3.01 Å away), and lies 0.6 Å off the site. At a charge of −3, it has 2 O at 1.63 to 1.68 Å, where Hf had 7 O at 2.04 to 2.30 Å (of which 5 O are now 2.80 to 3.32 Å away), and lies 1.0 Å off the site, and one O atom has moved 1.1 Å away from the defect's site. At a charge of −5, it has 1 O at 1.68 Å, where Hf had 7 O at 2.04 to 2.30 Å (of which 6 O are now 2.49 to 3.56 Å away), and lies 1.2 Å off the site, and one O atom has moved 1.0 Å away from the defect's site.", "The defect's own relaxation in DD-RSH-CAM gained 0.16 eV at +1, 0.11 eV at 0, 0.09 eV at −1, 0.09 eV at −2, 0.09 eV at −3, 0.08 eV at −4 and 0.10 eV at −5.", "At a charge of −5 the correction for the cell's size is 2.2 eV. It takes the charge as a point, and hasn't been tested here at so high a charge, so what rests on that state is less sure than usual. The study stops at a charge of −5, though the defect may have room for more electrons. So a level may be missing where the Fermi level is high."]}, "run_times": ["HSE06 single point, with a search for lower states, in our DFT code, 2 runs (96 atoms): 705 to 774 s each on 8 vCPUs (AMD EPYC).", "HSE06 relaxation, with a search for lower states, in our DFT code, 4 runs (96 atoms): 505 to 1,583 s each on 8 vCPUs (AMD EPYC).", "HSE06 band edges of the host in our DFT code (12 atoms): 17 s on 16 vCPUs (AMD EPYC).", "HSE06 relaxation of the host's own cell in our DFT code (12 atoms): 60 s on 8 vCPUs (Intel Xeon).", "HSE06 band edges of the host in our DFT code (12 atoms): 54 s on 8 vCPUs (Intel Xeon).", "DD-RSH-CAM single point, with a search for lower states, in our DFT code (96 atoms): 1,252 s on 8 vCPUs (AMD EPYC).", "DD-RSH-CAM relaxation, with a search for lower states, in our DFT code, 4 runs (96 atoms): 1,147 to 4,111 s each on 8 vCPUs (AMD EPYC, Intel Xeon).", "DD-RSH-CAM band edges of the host in our DFT code (12 atoms): 31 s on 16 vCPUs (AMD EPYC).", "DD-RSH-CAM relaxation of the host's own cell in our DFT code (12 atoms): 119 s on 8 vCPUs (AMD EPYC).", "DD-RSH-CAM band edges of the host in our DFT code (12 atoms): 67 s on 8 vCPUs (AMD EPYC).", "HSE06 relaxation, with a search for lower states, in our DFT code, 4 runs (96 atoms): 25 to 31 s each on one H100.", "DD-RSH-CAM relaxation, with a search for lower states, in our DFT code, 4 runs (96 atoms): 38 to 48 s each on one H100.", "HSE06 single point of a reference in our DFT code, 2 runs (2 to 4 atoms): 20 to 61 s each on 8 vCPUs (AMD EPYC).", "r²SCAN single point, with a search for lower states, in our DFT code, 5 runs (96 atoms): 56 to 233 s each on 8 vCPUs (AMD EPYC, AMD EPYC 9755).", "r²SCAN single point of a reference in our DFT code, 2 runs (2 to 4 atoms): 3 to 7 s each on 8 vCPUs (AMD EPYC).", "G₀W₀ of the host in our DFT code (12 atoms): 27 s on 16 vCPUs (AMD EPYC).", "G₀W₀ of a doped supercell in our DFT code, 2 runs (96 atoms): 277 to 283 s each on 16 vCPUs (Intel Xeon)."]}